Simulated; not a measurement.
{"formula": "KAl3(SO4)2(OH)6", "space_group": "R-3m", "property": "lattice thermal conductivity", "of": {"temperature_K": 600}, "method": {"name": "the phonons' Boltzmann equation with three-phonon, four-phonon and isotope scattering, and wave-like tunnelling between branches, on forces from r²SCAN", "program": "The DFT code, phono3py 4.13 and FourPhonon 1.3, with our own scripts for the force constants", "known_error": "In our tests near 300 K, some in PBEsol, crystals that were too anharmonic for this method or had imaginary modes came out at 0.3 to 4 times the measured value."}, "notes": ["An element's sites are numbered in the order in which the structure lists them.", "Wavevectors q are in the reciprocal axes of the conventional cell.", "The remaining notes are on the crystal's structure and ground state.", "The gap in r²SCAN is typically 20 to 30% too narrow, by our tests."], "caution": "Some of these results are doubtful; see the notes after them.", "structure": {"cell": {"a": 6.993, "c": 17.244}, "sites": [["K", "3a", 0, 0, 0], ["Al", "9d", 0.5, 0, 0.5], ["H", "18h", 0.1372, 0.8628, 0.5537], ["S", "6c", 0, 0, 0.3035], ["O", "6c", 0, 0, 0.388], ["O", "18h", 0.1153, 0.8847, 0.726], ["O", "18h", 0.1261, 0.8739, 0.1403]], "relaxed_in": "r²SCAN", "starting_structure": "a measured one from the Crystallography Open Database"}, "values": {"conductivity_W_per_m_K": null}, "ground_state": {"method": "r²SCAN", "program": "dft", "energy_above_hull_meV_per_atom": 0, "magnetic_order": "none"}, "notes_on_the_results": {"notes": ["The conductivity isn't settled, since the calculation gives its phonons a mean width of 19.9% of their frequencies, counting none as over 100%, which is too wide for the method, whose limit is 8%. That width may be the method's error, since the crystal has stiff bonds, with phonons up to 3665 cm⁻¹, and where such bonds swing, as in a molecular ion, this method can overstate four-phonon scattering. Without four-phonon scattering, whose calculated rates are unsure once they are so high, the mean width would be 2.4%. The fitted force constants give no imaginary phonon.", "The solution itself came to 2.50 W/(m K), as a mean over directions. That and the figures below may be far off, and count as no values. In our tests, crystals that were too anharmonic mostly came out at 0.4 to 0.9 times their measured conductivities, but CuI at 4 times. The force constants were fitted to the forces in 54 randomly displaced supercells, with Born charges found by perturbation theory with r²SCAN.", "By direction, the solution came to 3.00 W/(m K) in the plane of a and b, and 1.51 along c.", "The heat capacity is 3.45 MJ/(m³ K). In displacements as large as classical thermal motion's, the cubic forces are 21% of the harmonic ones. The strongest bonds set that figure, which says little of a loosely held atom. Over all the modes, most of which carry little heat, the phonons' widths are on average 19.9% of their frequencies, and would be 2.4% without four-phonon scattering. Four-phonon collisions make 31% of the scattering of those that carry the heat.", "Half of the heat is carried by phonons below 85 cm⁻¹, and nine tenths below 313, in a spectrum that reaches 3665 and whose widest gap runs from 1263 to 3619. Half is carried by free paths of over 12 nm, in modes that hold 0.50% of the heat capacity. Half is carried by phonons that are faster than 3.7 km/s, and half by those that live longer than 2.8 ps. These medians follow whichever modes still carry the heat, so more scattering can raise them.", "By frequency, in steps of 50 cm⁻¹ from zero, the shares of the heat are 16, 56, 10, 4, 3, 1, 1, 3 and 3%, with 2% above 450. By branch, counted from the lowest at each wavevector, the first 6 carry 21, 32, 29, 0, 0 and 1%, and the other 72 together 17%.", "These are the 8 modes with the largest shares of the heat on this mesh of 225 wavevectors, each with its number of equivalent wavevectors, its frequency, speed and lifetime, and their joint share: branch 3 at q = (1/5, 0, 0), ×6, 85 cm⁻¹, 6.6 km/s, 3.4 ps, 8.8%; branch 2 at q = (1/5, 0, 0), ×6, 52 cm⁻¹, 4.0 km/s, 8.1 ps, 7.9%; branch 3 at q = (0, 1/5, 1/3), ×6, 88 cm⁻¹, 6.1 km/s, 2.8 ps, 5.0%; branch 2 at q = (1/5, 0, 1/3), ×6, 55 cm⁻¹, 3.7 km/s, 6.6 ps, 4.5%; branch 2 at q = (0, 1/5, 1/3), ×6, 59 cm⁻¹, 4.0 km/s, 5.0 ps, 3.8%; branch 3 at q = (1/5, 0, 1/3), ×6, 92 cm⁻¹, 6.3 km/s, 1.9 ps, 3.7%; branch 1 at q = (1/5, 0, 0), ×6, 44 cm⁻¹, 3.9 km/s, 4.1 ps, 3.6%; branch 2 at q = (1/5, 1/5, 1/3), ×12, 91 cm⁻¹, 3.6 km/s, 2.9 ps, 2.7%. The modes nearest Γ also stand for the longer waves that the mesh misses, so their shares, and those of the lowest frequencies, depend on the mesh. The four-phonon rates are sampled at random, so the lifetime and share of a mode that is scattered mostly that way can be far off.", "It would be 39% higher without four-phonon scattering, the same with one isotope of each element, and the same by relaxation times. Tunnelling between modes gives 36% of it, or 0.91 W/(m K), which is left out of the shares of the heat above. Our own correction for the longest sound waves, which phono3py's mesh samples poorly, gives 12% of the conductivity. In grains of 100 nm, whose walls scatter every phonon, it is 2.27 W/(m K), or 91% as much. That includes 0.91 W/(m K) of tunnelling, which was calculated again with the walls' scattering added to the modes' widths. Of the heat in those grains, tunnelling aside, half is carried below 85 cm⁻¹ and nine tenths below 361, and the lowest three branches carry 78%. With tunnelling, the conductivity within such a grain is 2.73 W/(m K) along a, 2.73 along b and 1.34 along c. Tunnelling isn't calculated again for the mean values without four-phonon scattering and with one isotope of each element, but is held at 0.91 W/(m K).", "By the fitted force constants, the lowest optical mode at Γ is 129 cm⁻¹, moving the atoms mostly perpendicular to c, with 79% of its kinetic energy on K and 13% on O; and the lowest mode of the waves that double the cell, at q = (1/2, 0, 1/2), is 86 cm⁻¹, moving the atoms mostly perpendicular to c, with 48% of its kinetic energy on O (25% on O2 and 20% on O3), 25% on K and 16% on Al. A mode can be low because its atoms are heavy, so these shares needn't show which atom is held most loosely.", "At 600 K its phonons are strongly damped. Heat then also shifts their frequencies, which is left out, and can change the value by a third or more. The widths and the four-phonon share may be too high, and the conductivity too low, since the crystal has stiff bonds, with phonons up to 3665 cm⁻¹, and where such bonds swing, as in a molecular ion, this method can overstate four-phonon scattering. Hydrogen's zero-point motion is large, and its effect on the force constants is left out. In our test, r²SCAN gave LiH 1.5 times its measured conductivity, and NaH 3 times a pressed pellet's.", "A separate calculation of its harmonic spectrum, by frozen waves, found no imaginary mode at its own wavevectors."]}, "run_times": {"this_property": ["Drawing of randomly displaced supercells: 3 s on 4 vCPUs (AMD EPYC).", "r²SCAN single point, 38 runs: from 5 s (130 atoms, 2 k-points) to 18 s (130 atoms, 2×2×2 k-mesh) on 16 vCPUs, summing to 6.3 min.", "r²SCAN single point, 20 runs: from 9 s (104 atoms, 2 k-points) to 19 s (78 atoms, 4 k-points) on 4 vCPUs (AMD EPYC), summing to 5.2 min.", "r²SCAN DFPT permittivity and Born charges with their ground state (26 atoms, 50 k-points, further k-points of its own for the field's response): 10 s on 16 vCPUs (AMD EPYC).", "phono3py and FourPhonon, phonon Boltzmann transport with three-phonon scattering and randomly sampled four-phonon processes, after a fit of force constants to given forces (26 atoms, 225 three-phonon q-points): 3.5 min on 16 vCPUs (AMD EPYC).", "Together these used 3.0 vCPU-hours."]}}